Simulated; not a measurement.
{"material": "amorphous SiO₂/largely crystalline HfO₂ with an oxide layer of 75% Sc and 25% Ge", "family": "dipole layers between amorphous silica and largely crystalline hafnia", "design": {"dopant": "Ge", "codopant": "Sc", "share": 75}, "added_cations_1e14_per_cm2": {"Ge": 1.81, "Sc": 5.44}, "method": "Learned potentials made this structure. NEP89 quenched the two films, and PET-MAD relaxed them, and then, with every mass set to 25 u, melted the middle of the stack at 5000 K, held it at 3200 K for 4.5 ps, cooled it to 1400 K in 9 ps and then to 100 K, and relaxed it. r²SCAN at 500 eV (PAW, Γ point, dipole correction) then relaxed it for up to 12 steps, towards 0.12 eV/Å. Atoms tagged 0 stayed where the potentials put them, and those tagged 2 moved as one body. The undoped stacks' and crystalline oxides' values were calculated beforehand in the DFT code, with the same PAW files. A threshold shift is the vacuum step of a blank, which is the same stack with a layer of HfO₂, less this stack's.", "check_against_measurements": "This method missed its check: for six elements, differences between mean shifts were 0.32 V off, where 0.25 was allowed and predicting no change gives 0.44. That supports a large change's direction, and not its size. The other quantities are unchecked. No measured shift was compared for Ge. Measured with Sc alone, in other stacks: −0.05 V for a whole film of its oxide, with fixed charge taken out (Adachi et al., ECS Transactions 11(4), 157, 2007).", "limits": "There is no silicon channel, gate metal or fixed charge, and the layer was put at the interface by hand. The potentials have no explicit long-range electrostatics. PET-MAD's energies favour large dipoles more than r²SCAN's do, so it probably exaggerates differences between layers. The slab's free faces can set its gap. The melt's height is fixed by an assumed volume for each oxide, which the added thickness mostly repeats.", "note": "This is one small glass. Its step scatters from glass to glass by 0.6 to 1.2 V, depending on the layer, so only the mean of many is a prediction. A state's shares are as the DFT code divides it among the atoms, and another division would give other shares.", "zero_of_the_shifts": "The blank only adds HfO₂ to HfO₂, which should shift nothing, yet its vacuum step lies 0.26 ± 0.05 V from that of the stack with no layer, for an unknown cause. So the zero of these shifts is unsure by about that much, and those from the blank were mostly more negative than the measured ones. This layer's mean shift is negative from the blank and positive from the stack with no layer, so the calculation doesn't show which way it moves a threshold.", "threshold_shift_of_all_cells_V": {"mean": -0.05, "standard_error": 0.074, "cells": 128, "mean_from_the_stack_with_no_layer": 0.215}, "r2SCAN": {"vacuum_step_hafnia_less_silica_eV": -2.432, "slab_gap_eV": 3.217, "highest_filled_state_shares": {"O": 0.95, "Si": 0.03, "Hf": 0.0, "Ge": 0.0, "Sc": 0.02}, "lowest_empty_state_shares": {"O": 0.51, "Si": 0.0, "Hf": 0.17, "Ge": 0.28, "Sc": 0.04}, "threshold_shift_V": 1.142, "largest_force_left_eV_per_angstrom": 1.36, "dopants": {"Ge": {"effective_coordination_number": 4.16, "oxygen_bond_angstrom": 1.788, "share_of_its_oxygens_on_Si": 0.33, "share_of_its_oxygens_on_Hf": 0.56}, "Sc": {"effective_coordination_number": 4.25, "oxygen_bond_angstrom": 2.056, "share_of_its_oxygens_on_Si": 0.25, "share_of_its_oxygens_on_Hf": 0.75}}, "Si_O_Si_bridges": 43, "oxygens_on_one_Si": 11, "O_O_bonds": 0}, "structure_from_the_learned_potentials": {"cell_angstrom": [10.5, 10.5, 29.0], "elements": "O Si O Si O O O Si Si Si Si O O O O O O O Si O O O O O O O O Si Si O O O Si Si Si Si O O O O O Si O Si Si O O Si O O O Si Si Si O O Si O O O O O O O O O O Si Si O O Si O O O Hf Hf O O O O Hf Hf O O Hf O O O Hf Hf O Hf O O O O O O Hf Hf Hf O Hf Hf O O O O O O O O O Hf Hf Hf O O O O Hf Hf O O O Hf O O Hf O Hf Hf O Hf O O O O Hf O O O O Ge Ge O Sc Sc O O Sc O O O O O O O O Sc O Sc Sc O", "tags": "000111001000100001110011001000101100001100001110000111111100111110111110122111221122221221111121112222111211111111122221222222111121212122122222111111111111111111111", "positions_angstrom": [[5.39, 8.342, 5.875], [2.246, 3.444, 5.959], [2.34, 6.485, 7.943], [3.856, 7.896, 11.201], [1.176, 5.069, 11.68], [9.622, 8.153, 15.611], [1.194, 2.421, 5.241], [0.856, 8.887, 6.457], [7.59, 4.422, 10.12], [4.861, 2.137, 6.573], [2.404, 6.354, 6.314], [0.125, 1.775, 7.566], [0.983, 0.185, 11.622], [1.341, 10.381, 6.02], [5.27, 7.155, 8.191], [6.27, 3.005, 6.585], [5.158, 4.375, 8.434], [4.685, 2.711, 10.398], [1.674, 1.63, 11.369], [6.086, 4.482, 16.136], [3.773, 2.955, 5.666], [7.704, 4.504, 8.469], [9.468, 9.559, 10.561], [4.304, 6.425, 11.808], [3.962, 6.274, 5.945], [1.108, 8.76, 8.055], [2.622, 7.913, 10.122], [6.443, 4.4, 7.438], [5.823, 9.786, 6.489], [7.312, 9.922, 5.9], [7.202, 0.3, 10.194], [1.628, 7.661, 5.719], [8.368, 5.696, 12.67], [7.378, 1.474, 11.302], [0.986, 2.712, 8.546], [5.941, 8.342, 9.046], [6.418, 5.698, 6.446], [5.719, 9.681, 8.117], [3.134, 1.783, 12.171], [9.906, 9.636, 13.315], [4.353, 1.982, 8.125], [0.433, 1.247, 6.063], [5.031, 0.62, 6.015], [8.786, 10.09, 6.452], [9.898, 10.397, 11.898], [5.171, 8.47, 10.439], [3.533, 8.794, 12.474], [1.553, 7.498, 8.956], [9.752, 8.802, 6.19], [9.444, 0.815, 5.601], [1.853, 4.984, 5.624], [5.466, 5.319, 12.008], [1.181, 4.931, 10.084], [9.686, 9.3, 16.703], [8.741, 1.053, 12.114], [0.592, 2.6, 12.017], [4.629, 2.48, 11.977], [4.754, 3.981, 12.633], [0.121, 3.906, 9.194], [8.699, 10.322, 8.068], [7.538, 8.298, 9.312], [8.62, 5.242, 11.1], [6.166, 5.065, 10.579], [0.569, 6.406, 9.608], [1.738, 1.839, 9.728], [2.088, 3.343, 7.558], [2.749, 4.323, 9.696], [8.251, 9.756, 9.517], [4.053, 3.376, 9.09], [7.673, 2.868, 10.545], [3.458, 0.73, 19.902], [5.295, 6.881, 6.589], [7.614, 6.768, 16.485], [7.657, 0.512, 23.755], [7.329, 9.262, 21.941], [4.437, 5.692, 19.641], [9.849, 2.26, 16.088], [5.76, 9.113, 18.123], [10.098, 0.517, 23.704], [4.8, 9.269, 21.745], [0.973, 2.559, 14.843], [4.746, 2.449, 19.572], [0.966, 4.012, 22.23], [2.406, 4.011, 23.756], [4.847, 7.517, 23.703], [8.802, 5.762, 23.33], [8.608, 7.546, 19.697], [7.657, 4.012, 23.759], [2.079, 2.262, 21.942], [10.037, 2.014, 19.517], [4.54, 9.237, 19.728], [1.08, 1.99, 18.017], [7.084, 7.4, 18.281], [6.046, 2.303, 18.071], [2.407, 0.511, 23.756], [5.906, 7.537, 20.143], [5.486, 6.156, 18.038], [0.812, 0.358, 19.903], [7.329, 2.264, 21.943], [3.551, 5.762, 23.331], [3.552, 9.261, 23.33], [6.216, 4.014, 22.231], [3.335, 3.89, 19.271], [9.767, 5.784, 19.601], [9.719, 9.22, 19.673], [2.079, 9.262, 21.942], [0.547, 6.074, 18.138], [8.39, 9.302, 17.777], [3.005, 10.374, 15.204], [0.224, 3.947, 19.911], [8.777, 1.95, 17.979], [6.259, 0.398, 16.39], [4.564, 2.236, 14.687], [0.324, 8.947, 17.879], [7.129, 0.585, 18.275], [0.965, 0.512, 22.231], [8.803, 2.263, 23.332], [10.098, 4.018, 23.7], [10.052, 2.27, 21.746], [8.155, 5.27, 18.542], [7.657, 7.512, 23.756], [0.966, 7.513, 22.228], [8.802, 9.262, 23.331], [2.406, 7.511, 23.754], [10.05, 9.272, 21.744], [10.05, 5.771, 21.745], [1.884, 7.591, 18.497], [3.513, 1.319, 17.362], [8.074, 2.885, 15.521], [8.072, 4.866, 16.534], [2.079, 5.761, 21.942], [2.862, 1.992, 15.489], [6.216, 7.512, 22.23], [5.969, 0.479, 20.013], [6.216, 0.512, 22.23], [5.77, 4.108, 20.172], [7.329, 5.762, 21.944], [10.098, 7.518, 23.701], [3.353, 7.537, 19.908], [3.552, 2.262, 23.332], [4.801, 2.268, 21.748], [4.847, 4.016, 23.703], [4.847, 0.514, 23.702], [4.8, 5.771, 21.746], [10.089, 8.021, 13.911], [2.283, 0.683, 18.574], [2.962, 3.99, 16.267], [6.108, 2.431, 15.876], [1.706, 4.317, 17.782], [3.008, 6.034, 17.874], [6.742, 5.709, 12.979], [4.509, 9.789, 16.46], [10.095, 4.113, 16.816], [9.2, 4.742, 13.689], [1.213, 7.468, 14.044], [4.105, 7.796, 15.71], [8.695, 0.419, 19.892], [2.924, 9.445, 18.178], [0.662, 7.607, 20.138], [8.926, 7.2, 12.921], [2.85, 8.577, 14.235], [9.95, 0.251, 16.138], [0.532, 4.053, 13.206], [4.436, 5.719, 16.349], [6.027, 1.625, 12.238]]}, "structure_after_r2SCAN": {"cell_angstrom": [10.5, 10.5, 29.0], "elements": "O Si O Si O O O Si Si Si Si O O O O O O O Si O O O O O O O O Si Si O O O Si Si Si Si O O O O O Si O Si Si O O Si O O O Si Si Si O O Si O O O O O O O O O O Si Si O O Si O O O Hf Hf O O O O Hf Hf O O Hf O O O Hf Hf O Hf O O O O O O Hf Hf Hf O Hf Hf O O O O O O O O O Hf Hf Hf O O O O Hf Hf O O O Hf O O Hf O Hf Hf O Hf O O O O Hf O O O O Ge Ge O Sc Sc O O Sc O O O O O O O O Sc O Sc Sc O", "tags": "000111001000100001110011001000101100001100001110000111111100111110111110122111221122221221111121112222111211111111122221222222111121212122122222111111111111111111111", "positions_angstrom": [[5.39, 8.342, 5.875], [2.246, 3.444, 5.959], [2.34, 6.485, 7.943], [3.846, 7.932, 11.092], [1.205, 5.072, 11.671], [9.19, 7.865, 15.148], [1.194, 2.421, 5.241], [0.856, 8.887, 6.457], [7.589, 4.261, 10.086], [4.861, 2.137, 6.573], [2.404, 6.354, 6.314], [0.125, 1.775, 7.566], [0.973, 0.31, 11.576], [1.341, 10.381, 6.02], [5.27, 7.155, 8.191], [6.27, 3.005, 6.585], [5.158, 4.375, 8.434], [4.515, 2.641, 10.573], [1.507, 1.794, 11.316], [5.874, 4.298, 15.387], [3.773, 2.955, 5.666], [7.704, 4.504, 8.469], [9.54, 9.502, 10.48], [4.193, 6.418, 11.602], [3.962, 6.274, 5.945], [1.108, 8.76, 8.055], [2.63, 7.998, 10.041], [6.443, 4.4, 7.438], [5.823, 9.786, 6.489], [7.312, 9.922, 5.9], [7.211, 0.179, 10.231], [1.628, 7.661, 5.719], [8.155, 5.851, 12.459], [7.399, 1.368, 11.312], [0.986, 2.712, 8.546], [5.941, 8.342, 9.046], [6.418, 5.698, 6.446], [5.719, 9.681, 8.117], [2.818, 2.059, 12.33], [10.364, 9.361, 13.119], [4.353, 1.982, 8.125], [0.433, 1.247, 6.063], [5.031, 0.62, 6.015], [8.786, 10.09, 6.452], [9.959, 10.294, 11.833], [5.215, 8.492, 10.453], [3.439, 8.828, 12.334], [1.553, 7.498, 8.956], [9.752, 8.802, 6.19], [9.444, 0.815, 5.601], [1.853, 4.984, 5.624], [5.355, 5.346, 11.869], [1.214, 4.92, 10.056], [9.224, 9.132, 16.114], [8.724, 0.832, 12.185], [0.263, 2.717, 11.738], [4.558, 2.483, 12.253], [4.708, 4.098, 12.652], [0.121, 3.906, 9.194], [8.699, 10.322, 8.068], [7.545, 8.247, 9.277], [8.599, 5.057, 11.112], [6.168, 4.89, 10.56], [0.593, 6.41, 9.646], [1.763, 1.868, 9.707], [2.088, 3.343, 7.558], [2.765, 4.335, 9.691], [8.273, 9.695, 9.49], [4.093, 3.328, 9.166], [7.764, 2.705, 10.464], [2.931, 0.589, 19.216], [5.295, 6.881, 6.589], [6.998, 6.687, 15.724], [7.087, 0.333, 23.071], [6.758, 9.083, 21.257], [3.94, 5.521, 18.932], [9.555, 2.052, 15.568], [5.331, 8.961, 17.454], [9.527, 0.338, 23.02], [4.23, 9.089, 21.061], [0.702, 2.343, 14.359], [4.207, 2.275, 18.801], [0.396, 3.833, 21.546], [1.836, 3.832, 23.072], [4.277, 7.338, 23.019], [8.232, 5.583, 22.646], [8.142, 7.355, 19.058], [7.086, 3.833, 23.075], [1.509, 2.083, 21.258], [9.544, 1.839, 18.884], [4.063, 9.081, 19.025], [0.519, 1.74, 17.348], [6.659, 7.12, 17.599], [5.612, 2.099, 17.392], [1.837, 0.332, 23.072], [5.381, 7.363, 19.444], [5.092, 5.855, 17.38], [0.281, 0.192, 19.296], [6.759, 2.084, 21.259], [2.981, 5.582, 22.647], [2.982, 9.082, 22.646], [5.646, 3.834, 21.547], [2.824, 3.777, 18.5], [9.368, 5.636, 18.891], [9.236, 9.043, 19.021], [1.509, 9.083, 21.258], [0.189, 5.909, 17.47], [7.945, 9.118, 17.165], [2.754, 10.292, 14.721], [-0.308, 3.773, 19.281], [8.313, 1.81, 17.319], [6.027, 0.232, 15.691], [4.478, 2.05, 13.908], [-0.1, 8.84, 17.249], [6.688, 0.402, 17.671], [0.395, 0.333, 21.547], [8.232, 2.084, 22.648], [9.527, 3.838, 23.016], [9.481, 2.09, 21.062], [7.858, 5.242, 17.661], [7.087, 7.333, 23.072], [0.396, 7.333, 21.544], [8.232, 9.083, 22.647], [1.836, 7.332, 23.07], [9.48, 9.092, 21.06], [9.48, 5.592, 21.061], [1.461, 7.453, 17.781], [3.02, 1.456, 16.758], [7.897, 2.766, 14.78], [7.816, 4.861, 15.573], [1.509, 5.582, 21.258], [2.646, 1.872, 14.7], [5.646, 7.333, 21.546], [5.436, 0.3, 19.344], [5.646, 0.332, 21.546], [5.22, 3.914, 19.48], [6.759, 5.582, 21.26], [9.528, 7.338, 23.017], [2.86, 7.376, 19.201], [2.982, 2.082, 22.648], [4.231, 2.089, 21.064], [4.276, 3.837, 23.019], [4.277, 0.335, 23.018], [4.23, 5.592, 21.062], [9.962, 7.729, 13.582], [1.835, 0.548, 17.825], [2.73, 3.924, 15.386], [6.002, 2.264, 15.212], [1.375, 4.238, 16.915], [2.622, 5.951, 17.062], [6.574, 5.95, 12.801], [4.402, 9.516, 15.677], [9.869, 3.977, 16.106], [8.894, 5.124, 13.738], [0.98, 6.98, 13.916], [3.814, 7.672, 15.059], [8.174, 0.248, 19.236], [2.492, 9.338, 17.456], [0.186, 7.435, 19.44], [8.796, 7.321, 12.375], [2.374, 8.491, 13.828], [9.454, 0.037, 15.444], [0.262, 4.109, 13.017], [4.171, 5.534, 15.593], [6.092, 1.669, 12.235]]}, "run_times": ["melt and quench of 2 cells with the learned potential PET-MAD, 64 runs (165 atoms): 1,991 to 5,880 s each on 4 vCPUs (AMD EPYC, Intel Xeon).", "r²SCAN relaxation, 128 runs (165 atoms): 129 to 1,307 s each on 16 vCPUs (AMD EPYC, Intel Xeon).", "HSE06 single point, 4 runs (165 atoms): 437 to 1,139 s each on 16 vCPUs (AMD EPYC, Intel Xeon)."]}